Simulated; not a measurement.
{"formula": "Cs2AgZn2F7", "space_group": "I4/mmm", "property": "effective masses", "method": {"name": "r²SCAN without spin–orbit coupling or phonons, as the bare bands' conductivity masses, averaged over each edge's carriers at 300 K", "program": "The DFT code and BoltzTraP2 26.3.1", "known_error": "We have no test on bands as narrow as its holes', whose masses depend strongly on the functional, and whose real carriers often hop as small polarons, while in our tests the electrons' masses of 12 semiconductors were 8% off HSE06's."}, "notes": ["A carrier's mass is the harmonic mean over directions.", "The distance to the next band is the least at one k-point, among the states within 0.1 eV of the edge.", "Values are capped at 50 mₑ. A heavier mass is only rough, and the interpolation's noise can make it far too light.", "Coordinates of k are in the reciprocal axes of the conventional cell.", "The remaining notes are on the crystal's structure and ground state.", "r²SCAN puts Cu's and Ag's filled d levels too high, so such a compound's gap is typically 1 to 2 eV too narrow, and can close."], "values": {"electron_mass_mₑ": 0.63, "electron_masses_by_direction_mₑ": {"in the ab plane": 0.56, "along c": 0.83}, "electron_density_of_states_mass_mₑ": 0.62, "effective_density_of_conduction_states_at_300_K_per_cm3": 1.2e+19, "conduction_bottom_at": "Γ", "distance_to_the_next_conduction_band_eV": 2.49, "hole_mass_mₑ": 29, "hole_masses_by_direction_mₑ": {"in the ab plane": 20, "along c": "over 50"}, "hole_density_of_states_mass_mₑ": 42, "effective_density_of_valence_states_at_300_K_per_cm3": 6.9e+21, "valence_top_at": "zone-boundary point k = (0.5, 0, 0.5)", "distance_to_the_next_valence_band_eV": 0.0}, "structure": {"cell": {"a": 4.145, "c": 22.482}, "sites": [["Cs", "4e", 0, 0, 0.1823], ["Ag", "2a", 0, 0, 0], ["Zn", "4e", 0, 0, 0.4134], ["F", "2b", 0, 0, 0.5], ["F", "4e", 0, 0, 0.3245], ["F", "8g", 0, 0.5, 0.0836]], "relaxed_in": "r²SCAN", "starting_structure": "a calculated one from the Alexandria database"}, "ground_state": {"method": "r²SCAN", "program": "dft", "energy_above_hull_meV_per_atom": 43, "magnetic_order": "none"}, "notes_on_the_results": {"notes": ["Holes, whose edge lies at the zone-boundary point k = (0.5, 0, 0.5): 19.6 mₑ in the ab plane and 450 along c, with a harmonic mean of 28.8. Their density-of-states mass, with all bands and valleys, is 42.2 mₑ. Two bands meet at the edge, to within 5 meV."]}, "run_times": {"this_property": ["r²SCAN single point with band energies, 3 runs (12 atoms, 49 k-points): from 12 s (bands at 1 k-point) to 18 s (bands at 35 k-points) on 4 vCPUs (Intel Xeon), summing to 43 s.", "r²SCAN single point with band energies, 4 runs (12 atoms, 49 k-points): from 6 s (bands at 320 k-points) to 17 s (bands at 199 k-points) on 16 vCPUs, summing to 43 s.", "BoltzTraP2, band interpolation and Boltzmann transport (12 atoms, 9 bands, 520 irreducible k-points): 14 s on 4 vCPUs (Intel Xeon).", "Together these used 15 vCPU-minutes."]}}